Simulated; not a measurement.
{"material": "amorphous Al₀.₈B₀.₂O₁.₅ on AlGaAs₂", "family": "amorphous insulators on silicon, germanium and other cubic channels", "design": {"channel": "AlGaAs2", "host": "Al", "guest": "B", "share": 0.2, "nitrogen": 0}, "what": "one cell of amorphous Al₀.₈B₀.₂O₁.₅", "formula": "Al40B10O75", "method": "Quenched from the melt with the learned potential PET-MAD, which also gave the vibrations, and relaxed with its cell in r²SCAN (our DFT code). The gap with vibrations is from one snapshot, so its difference from the gap at rest is noisy. A gap is at Γ. It passes over one filled level for every 20 anions, and up to as many empty ones that are spread over fewer than ten atoms. Our DFT code is version 0.2.0, and VASP is version 6.6.1, in our patched build r10. PET-MAD gives forces in two ways, as the gradient of its energy and by a quicker direct prediction, which needn't agree with it. This cell was quenched with the gradient, and the glasses in the method's own check against measurements with the direct forces. The optical permittivity is from r²SCAN in VASP.", "check_against_measurements": {"summary": "This method failed its check, against internal photoemission from one group on 12 channels and photoemission from seven groups on silicon. Between channels, a change in the insulator's conduction edge over the channel's valence edge was 0.68 eV off (root mean square), where 0.5 was allowed and predicting no change gives 0.70. A change of insulator was 0.69 eV off for electrons, against 0.64, and 0.87 for holes, against 0.92. Without silica, both were about twice as far off as predicting no change. Against internal photoemission, the conduction edges of insulators other than silica lay 0.5 eV too low on silicon, on average, and 0.5 eV too high on germanium. Barriers for holes were 0.7 eV too high on average, and Al₂O₃'s and HfO₂'s on silicon 0.9 to 2.3 eV too high. Nine of the alloy channels weren't compared, SiGe among them. The channel's gap, which the barrier for electrons subtracts, is unchecked, as are the density, the permittivity and the bonds.", "properties": {}}, "caveats": ["By our own rule, a cell is partly crystallised if its cations' strongest Bragg peak is over half a perfect crystal's. Glassy ones have 0.15 to 0.4 of it, and some lie between.", "The hybrid's gaps of these glasses can miss those of real films by about 2 eV either way. Silica's is 9.9 eV against a measured 8.9 (Afanas'ev and Stesmans, 2000)."], "quench_ps": 13.8, "partly_crystallised": false, "density_g_cm3": 2.626, "optical_permittivity_zz": 2.514, "gap_ev": {"r2scan": 4.613, "hse06": 5.695, "dielectric_dependent_pbe0": 7.926, "dielectric_dependent_pbe0_with_vibrations": 7.482}, "cations": {"Al": {"anions_around": 4.3, "median_bond_angstrom": 1.798}, "B": {"anions_around": 3.0, "median_bond_angstrom": 1.374}}, "largest_force_left_ev_angstrom": 0.062, "structure_from_learned_potential": {"lattice_angstrom": [[11.419, 0.0, 0.0], [0.0, 11.419, 0.0], [0.0, 0.0, 11.419]], "sites_fractional": [["Al", 0.6777, 0.1288, 0.9297], ["O", 0.3295, 0.4082, 0.5364], ["O", 0.881, 0.8487, 0.2984], ["O", 0.9643, 0.7567, 0.4909], ["Al", 0.6424, 0.2691, 0.1502], ["Al", 0.8921, 0.7086, 0.6239], ["O", 0.0795, 0.841, 0.913], ["B", 0.5805, 0.9389, 0.7783], ["Al", 0.6517, 0.566, 0.2698], ["Al", 0.327, 0.8175, 0.4914], ["Al", 0.4312, 0.3021, 0.5246], ["O", 0.8852, 0.3867, 0.5182], ["O", 0.2106, 0.073, 0.6441], ["O", 0.1169, 0.7883, 0.1442], ["O", 0.4194, 0.0738, 0.7726], ["Al", 0.7476, 0.821, 0.2246], ["Al", 0.2746, 0.5936, 0.9559], ["O", 0.8294, 0.6345, 0.8735], ["Al", 0.8396, 0.4812, 0.8434], ["Al", 0.7277, 0.8934, 0.976], ["O", 0.5756, 0.2084, 0.8277], ["Al", 0.1124, 0.1803, 0.7025], ["O", 0.6791, 0.4199, 0.3085], ["O", 0.7961, 0.816, 0.6638], ["O", 0.1426, 0.0483, 0.0734], ["O", 0.5679, 0.3419, 0.4716], ["O", 0.6901, 0.5601, 0.1164], ["B", 0.0611, 0.8347, 0.482], ["O", 0.9831, 0.6552, 0.2302], ["O", 0.7589, 0.7748, 0.073], ["B", 0.613, 0.341, 0.3646], ["O", 0.454, 0.0308, 0.2463], ["O", 0.3555, 0.4646, 0.8936], ["Al", 0.8962, 0.7004, 0.3523], ["O", 0.4738, 0.6204, 0.7277], ["O", 0.5979, 0.967, 0.6629], ["O", 0.3161, 0.8823, 0.0991], ["O", 0.9603, 0.4427, 0.7532], ["O", 0.4978, 0.8058, 0.4852], ["Al", 0.2966, 0.9831, 0.743], ["Al", 0.405, 0.7528, 0.7597], ["O", 0.833, 0.5789, 0.5799], ["O", 0.5971, 0.1422, 0.0687], ["B", 0.4844, 0.1675, 0.7548], ["Al", 0.9118, 0.3506, 0.0946], ["Al", 0.8137, 0.622, 0.03], ["B", 0.8222, 0.8982, 0.7428], ["Al", 0.4101, 0.8644, 0.9692], ["Al", 0.1978, 0.6256, 0.4853], ["Al", 0.2345, 0.6993, 0.2225], ["O", 0.5423, 0.44, 0.7087], ["O", 0.3603, 0.9735, 0.4903], ["O", 0.3098, 0.8023, 0.3192], ["O", 0.1607, 0.5348, 0.8557], ["O", 0.5483, 0.8982, 0.0359], ["O", 0.9627, 0.2114, 0.6734], ["Al", 0.5038, 0.1242, 0.3618], ["O", 0.9587, 0.0623, 0.238], ["O", 0.0009, 0.6926, 0.7353], ["Al", 0.5125, 0.9471, 0.5328], ["Al", 0.3276, 0.9373, 0.2462], ["O", 0.5144, 0.6117, 0.306], ["O", 0.7519, 0.3919, 0.7546], ["O", 0.9808, 0.2129, 0.0508], ["O", 0.0562, 0.1085, 0.8361], ["Al", 0.7284, 0.0758, 0.5691], ["Al", 0.0447, 0.506, 0.301], ["O", 0.8068, 0.191, 0.8806], ["Al", 0.2243, 0.386, 0.8463], ["Al", 0.96, 0.7524, 0.8822], ["O", 0.8251, 0.0464, 0.4619], ["O", 0.1115, 0.3968, 0.4056], ["O", 0.5822, 0.3845, 0.0746], ["O", 0.5834, 0.2402, 0.2923], ["B", 0.5331, 0.5457, 0.6469], ["O", 0.5714, 0.5731, 0.5441], ["B", 0.8789, 0.5017, 0.501], ["O", 0.653, 0.9863, 0.8622], ["Al", 0.571, 0.0044, 0.144], ["Al", 0.1831, 0.383, 0.5538], ["O", 0.3282, 0.8458, 0.6677], ["B", 0.1274, 0.2807, 0.3773], ["B", 0.0223, 0.7146, 0.1338], ["O", 0.5968, 0.539, 0.937], ["O", 0.1694, 0.6045, 0.3348], ["Al", 0.2561, 0.0915, 0.4696], ["O", 0.133, 0.5338, 0.5927], ["Al", 0.0657, 0.5515, 0.733], ["Al", 0.1121, 0.0935, 0.2221], ["O", 0.9637, 0.6862, 0.0327], ["Al", 0.4894, 0.5063, 0.8403], ["O", 0.1242, 0.2361, 0.2711], ["Al", 0.1045, 0.1648, 0.9735], ["O", 0.7855, 0.0238, 0.0369], ["O", 0.7325, 0.2191, 0.6275], ["O", 0.049, 0.944, 0.4454], ["O", 0.2224, 0.0323, 0.3132], ["Al", 0.9167, 0.9816, 0.368], ["O", 0.3438, 0.6582, 0.5046], ["O", 0.591, 0.0629, 0.472], ["Al", 0.8725, 0.1196, 0.119], ["O", 0.3817, 0.1867, 0.4336], ["O", 0.8507, 0.4547, 0.9963], ["O", 0.166, 0.782, 0.5087], ["O", 0.6717, 0.9479, 0.2389], ["Al", 0.4883, 0.6558, 0.4457], ["O", 0.1575, 0.22, 0.4819], ["O", 0.4843, 0.2355, 0.6556], ["O", 0.1994, 0.2738, 0.939], ["Al", 0.6316, 0.3053, 0.7071], ["O", 0.7455, 0.6839, 0.3066], ["O", 0.2643, 0.6108, 0.1029], ["Al", 0.9042, 0.1235, 0.7896], ["O", 0.8305, 0.0129, 0.7079], ["O", 0.8436, 0.8661, 0.8606], ["O", 0.9265, 0.5501, 0.3995], ["O", 0.2888, 0.9405, 0.8935], ["Al", 0.1767, 0.9017, 0.011], ["O", 0.5074, 0.8525, 0.8177], ["B", 0.6203, 0.4902, 0.0426], ["Al", 0.8626, 0.3293, 0.6561], ["O", 0.3578, 0.7168, 0.9041], ["O", 0.1803, 0.3235, 0.7053], ["O", 0.998, 0.4255, 0.1867], ["O", 0.7949, 0.2532, 0.1494]]}, "structure_after_r2scan": {"lattice_angstrom": [[11.835, -0.158, -0.218], [-0.158, 11.544, -0.146], [-0.218, -0.146, 11.055]], "sites_fractional": [["Al", 0.6906, 0.116, 0.9277], ["O", 0.3334, 0.4073, 0.55], ["O", 0.8762, 0.8462, 0.2971], ["O", 0.9709, 0.7476, 0.492], ["Al", 0.6504, 0.2617, 0.1489], ["Al", 0.8943, 0.7007, 0.623], ["O", 0.0802, 0.839, 0.9173], ["B", 0.6081, 0.9207, 0.7641], ["Al", 0.6479, 0.5693, 0.2747], ["Al", 0.3277, 0.8218, 0.4951], ["Al", 0.4311, 0.3057, 0.5308], ["O", 0.8694, 0.3817, 0.5093], ["O", 0.2151, 0.078, 0.6442], ["O", 0.1023, 0.7793, 0.1688], ["O", 0.4331, 0.0607, 0.7634], ["Al", 0.7415, 0.8178, 0.225], ["Al", 0.2796, 0.605, 0.9554], ["O", 0.8268, 0.6329, 0.8651], ["Al", 0.8417, 0.4828, 0.835], ["Al", 0.7661, 0.8925, 0.97], ["O", 0.591, 0.1934, 0.8242], ["Al", 0.1118, 0.1837, 0.6924], ["O", 0.6722, 0.4277, 0.3197], ["O", 0.8108, 0.8155, 0.6518], ["O", 0.1335, 0.0628, 0.0737], ["O", 0.5628, 0.3425, 0.4769], ["O", 0.697, 0.5567, 0.12], ["B", 0.0616, 0.8313, 0.4867], ["O", 0.9629, 0.6444, 0.228], ["O", 0.7601, 0.7739, 0.0669], ["B", 0.6082, 0.3457, 0.3683], ["O", 0.4469, 0.0328, 0.2422], ["O", 0.3531, 0.4718, 0.9007], ["Al", 0.89, 0.6971, 0.3528], ["O", 0.4584, 0.6058, 0.7281], ["O", 0.6194, 0.9744, 0.6529], ["O", 0.2834, 0.893, 0.1012], ["O", 0.9603, 0.4436, 0.7511], ["O", 0.4911, 0.8103, 0.4869], ["Al", 0.3034, 0.9851, 0.735], ["Al", 0.4197, 0.7504, 0.7537], ["O", 0.8264, 0.5741, 0.5778], ["O", 0.6109, 0.1302, 0.0677], ["B", 0.4966, 0.1555, 0.7522], ["Al", 0.9076, 0.3542, 0.0923], ["Al", 0.8122, 0.6216, 0.0271], ["B", 0.8401, 0.8981, 0.7341], ["Al", 0.3735, 0.8678, 0.9789], ["Al", 0.1963, 0.6321, 0.4914], ["Al", 0.2217, 0.7042, 0.228], ["O", 0.5443, 0.4358, 0.7094], ["O", 0.363, 0.9792, 0.4974], ["O", 0.3048, 0.8092, 0.3223], ["O", 0.1623, 0.5381, 0.8631], ["O", 0.5056, 0.9078, 0.0232], ["O", 0.9633, 0.2134, 0.6663], ["Al", 0.4975, 0.1333, 0.3575], ["O", 0.9636, 0.0644, 0.2474], ["O", 0.0028, 0.6855, 0.7366], ["Al", 0.5134, 0.9528, 0.5302], ["Al", 0.3198, 0.9434, 0.2509], ["O", 0.5155, 0.6156, 0.3025], ["O", 0.7548, 0.3874, 0.7476], ["O", 0.9764, 0.22, 0.0515], ["O", 0.0605, 0.1204, 0.8347], ["Al", 0.7225, 0.0714, 0.559], ["Al", 0.0373, 0.5051, 0.3081], ["O", 0.8116, 0.1849, 0.877], ["Al", 0.222, 0.3927, 0.8597], ["Al", 0.9653, 0.7481, 0.8821], ["O", 0.8173, 0.039, 0.4542], ["O", 0.1087, 0.3965, 0.4166], ["O", 0.5983, 0.3751, 0.0682], ["O", 0.582, 0.2446, 0.2899], ["B", 0.5252, 0.5404, 0.648], ["O", 0.5602, 0.5765, 0.5455], ["B", 0.8688, 0.496, 0.4974], ["O", 0.6696, 0.9667, 0.8655], ["Al", 0.5584, 0.9973, 0.1369], ["Al", 0.191, 0.3899, 0.564], ["O", 0.3334, 0.8439, 0.6707], ["B", 0.1282, 0.2828, 0.3841], ["B", 0.0122, 0.7097, 0.1419], ["O", 0.5925, 0.5359, 0.9397], ["O", 0.1586, 0.6051, 0.3377], ["Al", 0.2618, 0.0965, 0.4763], ["O", 0.1434, 0.5382, 0.6015], ["Al", 0.0668, 0.5489, 0.7371], ["Al", 0.111, 0.0943, 0.2304], ["O", 0.9585, 0.6874, 0.0306], ["Al", 0.4836, 0.4988, 0.842], ["O", 0.127, 0.2378, 0.2737], ["Al", 0.0999, 0.183, 0.9802], ["O", 0.8027, 0.024, 0.0414], ["O", 0.7313, 0.2134, 0.6204], ["O", 0.0426, 0.9398, 0.456], ["O", 0.2194, 0.0342, 0.3211], ["Al", 0.9169, 0.9775, 0.3722], ["O", 0.34, 0.662, 0.5], ["O", 0.5858, 0.0658, 0.4619], ["Al", 0.8801, 0.1272, 0.1279], ["O", 0.3806, 0.1911, 0.4319], ["O", 0.8487, 0.4572, 0.9934], ["O", 0.1666, 0.7861, 0.5117], ["O", 0.6556, 0.9316, 0.2276], ["Al", 0.4816, 0.6605, 0.4443], ["O", 0.1627, 0.2226, 0.4901], ["O", 0.4879, 0.2307, 0.6573], ["O", 0.1969, 0.2897, 0.9601], ["Al", 0.6347, 0.3006, 0.7026], ["O", 0.7411, 0.687, 0.3146], ["O", 0.2689, 0.6286, 0.1051], ["Al", 0.9117, 0.1278, 0.7877], ["O", 0.8456, 0.011, 0.7055], ["O", 0.8647, 0.8643, 0.8552], ["O", 0.9204, 0.5452, 0.3999], ["O", 0.2784, 0.9551, 0.8878], ["Al", 0.1681, 0.9305, 0.9966], ["O", 0.5465, 0.8244, 0.7744], ["B", 0.6276, 0.4841, 0.042], ["Al", 0.8572, 0.3201, 0.6478], ["O", 0.3557, 0.7287, 0.8972], ["O", 0.1782, 0.3274, 0.7136], ["O", 0.0033, 0.4218, 0.1858], ["O", 0.7993, 0.2553, 0.1547]]}, "run_times": ["r²SCAN and HSE06 on the channel's crystal in our DFT code (8 atoms): 41 s on 16 vCPUs (AMD EPYC).", "melt and quench of the insulator on the channel with PET-MAD, 10 runs (260 atoms): 678 to 2,804 s each on 16 vCPUs (AMD EPYC, Intel Xeon).", "r²SCAN relaxation of the stack in our DFT code, 10 runs (260 atoms): 197 to 382 s each on 16 vCPUs (AMD EPYC, Intel Xeon).", "melt, quench and vibrations of the glass with PET-MAD, on its energy's gradient, 6 runs (125 atoms): 3,114 to 3,451 s each on 4 vCPUs (Intel Xeon).", "r²SCAN relaxation of the glass in our DFT code, 6 runs (125 atoms): 137 to 640 s each on 16 vCPUs (AMD EPYC, Intel Xeon).", "levels of the glass in our DFT code, once with HSE06 and twice with dielectric-dependent PBE0, 6 runs (125 atoms): 153 to 411 s each on 16 vCPUs (AMD EPYC, Intel Xeon)."]}